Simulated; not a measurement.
{"material": "amorphous SiO₂/largely crystalline HfO₂ with an oxide layer of 75% Tc and 25% Zr", "family": "dipole layers between amorphous silica and largely crystalline hafnia", "design": {"dopant": "Tc", "codopant": "Zr", "share": 25}, "added_cations_1e14_per_cm2": {"Tc": 5.44, "Zr": 1.81}, "method": "Learned potentials made this structure. NEP89 quenched the two films, and PET-MAD relaxed them, and then, with every mass set to 25 u, melted the middle of the stack at 5000 K, held it at 3200 K for 4.5 ps, cooled it to 1400 K in 9 ps and then to 100 K, and relaxed it. r²SCAN at 500 eV (PAW, Γ point, dipole correction) then relaxed it for up to 12 steps, towards 0.12 eV/Å. Atoms tagged 0 stayed where the potentials put them, and those tagged 2 moved as one body. The undoped stacks' and crystalline oxides' values were calculated beforehand in the DFT code, with the same PAW files. A threshold shift is the vacuum step of a blank, which is the same stack with a layer of HfO₂, less this stack's. In trials with Tc alone, no chain of bonds joined the silica to the hafnia in 8 of 11 cells. The shift of such a cell is that of two separate faces with the oxide between them, and not of a bonded gate stack.", "check_against_measurements": "This method missed its check: for six elements, differences between mean shifts were 0.32 V off, where 0.25 was allowed and predicting no change gives 0.44. That supports a large change's direction, and not its size. The other quantities are unchecked. No measured shift was compared for Tc. No measured shift was compared for Zr.", "limits": "There is no silicon channel, gate metal or fixed charge, and the layer was put at the interface by hand. The potentials have no explicit long-range electrostatics. PET-MAD's energies favour large dipoles more than r²SCAN's do, so it probably exaggerates differences between layers. The slab's free faces can set its gap. The melt's height is fixed by an assumed volume for each oxide, which the added thickness mostly repeats.", "note": "This is one small glass. Its step scatters from glass to glass by 0.6 to 1.2 V, depending on the layer, so only the mean of many is a prediction. A state's shares are as the DFT code divides it among the atoms, and another division would give other shares.", "zero_of_the_shifts": "The blank only adds HfO₂ to HfO₂, which should shift nothing, yet its vacuum step lies 0.26 ± 0.05 V from that of the stack with no layer, for an unknown cause. So the zero of these shifts is unsure by about that much, and those from the blank were mostly more negative than the measured ones. This layer's mean shift is negative from the blank and positive from the stack with no layer, so the calculation doesn't show which way it moves a threshold.", "r2SCAN": {"vacuum_step_hafnia_less_silica_eV": -2.793, "slab_gap_eV": 1.256, "highest_filled_state_shares": {"O": 0.96, "Si": 0.03, "Hf": 0.0, "Zr": 0.0, "Tc": 0.0}, "lowest_empty_state_shares": {"O": 0.49, "Si": 0.0, "Hf": 0.03, "Zr": 0.0, "Tc": 0.48}, "threshold_shift_V": 1.175, "largest_force_left_eV_per_angstrom": 0.08, "dopants": {"Tc": {"effective_coordination_number": 3.91, "oxygen_bond_angstrom": 1.722, "share_of_its_oxygens_on_Si": 0.04, "share_of_its_oxygens_on_Hf": 0.36}, "Zr": {"effective_coordination_number": 4.76, "oxygen_bond_angstrom": 2.035, "share_of_its_oxygens_on_Si": 0.5, "share_of_its_oxygens_on_Hf": 0.2}}, "Si_O_Si_bridges": 44, "oxygens_on_one_Si": 8, "O_O_bonds": 0}, "structure_from_the_learned_potentials": {"cell_angstrom": [10.5, 10.5, 32.0], "elements": "O O O O O O Si Si O Si Si O Si Si O O O Si O O O O O Si O Si O O O O O O Si O O Si Si Si O Si O O O O Si O O O Si O O Si Si Si O Si O O O Si O Si O O O Si O O O Si O O O Hf O Hf O O Hf O O O O O Hf Hf O O O O O O Hf O Hf O O O O Hf O O O O O O Hf Hf Hf Hf O O Hf O O O Hf Hf O O O Hf O O O Hf Hf Hf O Hf O O O Hf Hf O O Hf O O O O O Hf Zr O Tc O O O O O O Zr Tc O O O Tc O O O O Tc O Tc O O O O O O Tc O O O O", "tags": "010010110101110000001111100001100101110110010101000011100010001111111111211221122212122212112112111122211112121122222122212122222121121112112111111111111111111111111111111111111", "positions_angstrom": [[6.141, 8.973, 7.599], [10.254, 3.732, 12.231], [9.391, 1.949, 9.359], [10.166, 5.298, 6.553], [0.919, 7.642, 10.087], [6.963, 2.756, 8.712], [8.339, 3.194, 9.457], [0.679, 9.886, 13.04], [1.742, 6.793, 5.781], [4.504, 8.732, 10.754], [8.683, 5.002, 7.159], [8.845, 0.453, 11.404], [8.666, 3.596, 12.43], [1.212, 9.392, 17.437], [5.403, 3.307, 6.754], [3.148, 7.397, 7.958], [1.824, 9.548, 8.282], [3.17, 6.574, 6.553], [3.683, 3.306, 8.732], [4.172, 9.455, 9.348], [5.954, 9.069, 11.388], [1.73, 9.286, 14.092], [9.188, 6.662, 11.272], [3.478, 3.287, 10.413], [4.388, 7.103, 10.558], [0.199, 6.823, 6.303], [8.494, 9.266, 6.875], [4.538, 7.1, 5.825], [6.724, 8.22, 5.304], [3.608, 1.762, 11.052], [3.609, 0.719, 13.626], [7.877, 6.436, 6.938], [0.592, 8.653, 8.869], [2.077, 3.845, 11.047], [10.077, 9.801, 9.352], [9.035, 0.423, 9.822], [0.206, 7.207, 11.48], [6.432, 8.918, 12.951], [7.638, 0.006, 9.113], [7.792, 6.314, 12.032], [5.192, 8.803, 13.96], [3.407, 5.007, 6.805], [8.854, 4.558, 8.733], [1.08, 6.031, 12.173], [5.357, 8.448, 6.242], [8.028, 4.99, 12.981], [4.016, 9.436, 6.584], [3.444, 9.523, 11.699], [8.147, 7.855, 6.093], [7.968, 3.675, 6.474], [6.979, 1.038, 6.766], [7.304, 10.127, 7.587], [3.074, 0.589, 12.091], [5.247, 5.728, 10.254], [7.306, 10.23, 13.354], [4.506, 4.257, 7.72], [0.11, 7.644, 7.705], [5.345, 5.358, 8.634], [7.331, 7.552, 12.966], [3.329, 9.028, 8.033], [9.567, 7.525, 5.325], [6.842, 2.643, 7.102], [7.967, 3.413, 10.986], [9.906, 0.129, 13.739], [7.701, 8.627, 15.806], [8.566, 0.659, 12.984], [4.595, 4.38, 10.907], [8.867, 2.207, 18.233], [6.715, 5.998, 10.86], [1.229, 4.404, 12.339], [0.08, 8.597, 12.281], [1.431, 0.51, 12.104], [10.455, 3.553, 26.694], [0.433, 6.199, 18.49], [0.745, 0.09, 18.414], [10.453, 10.243, 25.169], [5.204, 9.125, 24.882], [10.462, 5.224, 22.967], [3.468, 9.607, 21.243], [5.203, 6.403, 24.682], [5.204, 3.873, 24.872], [6.951, 3.554, 26.692], [0.829, 5.936, 20.553], [8.703, 9.128, 24.876], [5.411, 1.474, 22.622], [6.953, 4.992, 25.162], [10.456, 6.359, 26.634], [10.451, 1.11, 26.646], [0.039, 0.019, 23.014], [1.702, 9.123, 24.877], [7.079, 2.446, 22.332], [10.266, 2.474, 22.199], [1.702, 7.651, 26.266], [3.362, 10.455, 23.035], [1.894, 1.632, 18.846], [8.704, 3.878, 24.88], [8.668, 10.453, 21.139], [6.724, 3.747, 19.346], [1.17, 8.028, 18.323], [5.409, 6.369, 22.492], [5.211, 1.152, 24.685], [8.703, 6.406, 24.68], [3.45, 8.799, 26.696], [10.372, 7.772, 22.897], [3.285, 5.282, 20.005], [3.618, 2.604, 19.877], [10.386, 4.121, 20.911], [1.703, 2.404, 26.271], [1.5, 6.526, 22.478], [5.203, 7.652, 26.269], [7.16, 6.101, 18.145], [5.339, 0.194, 21.091], [10.455, 4.99, 25.163], [3.454, 6.356, 26.638], [1.708, 6.4, 24.68], [10.452, 8.8, 26.693], [3.453, 10.237, 25.168], [1.72, 1.639, 22.608], [6.952, 6.36, 26.637], [6.954, 8.801, 26.695], [8.704, 1.158, 24.685], [10.382, 9.181, 21.494], [1.705, 3.871, 24.876], [5.905, 1.22, 18.346], [3.454, 3.551, 26.693], [3.454, 4.989, 25.163], [8.702, 7.656, 26.264], [5.205, 2.406, 26.267], [3.456, 1.109, 26.637], [8.654, 1.324, 22.597], [1.699, 1.151, 24.688], [3.401, 5.751, 22.828], [9.349, 4.958, 19.036], [6.954, 10.243, 25.17], [6.943, 9.159, 21.383], [9.35, 6.985, 17.372], [1.845, 8.342, 21.426], [8.704, 2.405, 26.271], [8.768, 7.974, 20.986], [6.98, 5.297, 23.162], [6.958, 1.111, 26.645], [0.72, 3.012, 19.472], [3.671, 10.163, 19.127], [8.619, 6.51, 22.569], [3.517, 9.567, 14.828], [2.542, 9.738, 16.645], [3.547, 3.939, 20.996], [8.319, 2.251, 13.285], [5.153, 9.658, 16.804], [3.735, 4.601, 15.811], [1.834, 0.586, 20.928], [2.344, 2.323, 17.079], [1.791, 4.046, 13.821], [1.746, 3.761, 15.841], [9.232, 7.99, 15.948], [7.543, 3.644, 16.31], [1.863, 3.738, 21.749], [8.57, 4.969, 21.238], [4.458, 6.024, 15.053], [6.445, 9.091, 19.244], [5.956, 6.32, 15.746], [1.291, 5.229, 17.102], [3.628, 2.441, 22.595], [5.326, 10.162, 18.414], [6.984, 7.771, 22.82], [7.49, 5.218, 19.525], [3.388, 7.375, 15.324], [6.47, 6.21, 20.638], [4.666, 5.744, 13.41], [10.3, 3.016, 15.871], [10.455, 9.252, 16.312], [4.812, 8.152, 21.559], [8.722, 2.463, 16.564], [5.124, 4.24, 21.63], [9.658, 7.092, 14.608], [6.942, 10.444, 23.07], [8.209, 0.998, 15.894]]}, "structure_after_r2SCAN": {"cell_angstrom": [10.5, 10.5, 32.0], "elements": "O O O O O O Si Si O Si Si O Si Si O O O Si O O O O O Si O Si O O O O O O Si O O Si Si Si O Si O O O O Si O O O Si O O Si Si Si O Si O O O Si O Si O O O Si O O O Si O O O Hf O Hf O O Hf O O O O O Hf Hf O O O O O O Hf O Hf O O O O Hf O O O O O O Hf Hf Hf Hf O O Hf O O O Hf Hf O O O Hf O O O Hf Hf Hf O Hf O O O Hf Hf O O Hf O O O O O Hf Zr O Tc O O O O O O Zr Tc O O O Tc O O O O Tc O Tc O O O O O O Tc O O O O", "tags": "010010110101110000001111100001100101110110010101000011100010001111111111211221122212122212112112111122211112121122222122212122222121121112112111111111111111111111111111111111111", "positions_angstrom": [[6.141, 8.973, 7.599], [10.311, 3.773, 12.222], [9.391, 1.949, 9.359], [10.166, 5.298, 6.553], [0.973, 7.632, 10.056], [6.963, 2.756, 8.712], [8.342, 3.195, 9.448], [0.767, 9.935, 13.035], [1.742, 6.793, 5.781], [4.534, 8.76, 10.753], [8.683, 5.002, 7.159], [8.907, 0.45, 11.403], [8.722, 3.633, 12.409], [1.539, 9.825, 17.447], [5.403, 3.307, 6.754], [3.148, 7.397, 7.958], [1.824, 9.548, 8.282], [3.17, 6.574, 6.553], [3.683, 3.306, 8.732], [4.172, 9.455, 9.348], [5.984, 9.123, 11.384], [1.809, 9.389, 14.134], [9.237, 6.739, 11.263], [3.502, 3.328, 10.386], [4.43, 7.136, 10.56], [0.199, 6.823, 6.303], [8.494, 9.266, 6.875], [4.538, 7.1, 5.825], [6.724, 8.22, 5.304], [3.643, 1.813, 11.024], [3.706, 0.842, 13.573], [7.877, 6.436, 6.938], [0.592, 8.653, 8.869], [2.082, 3.89, 10.958], [10.077, 9.801, 9.352], [9.039, 0.424, 9.81], [0.265, 7.248, 11.455], [6.508, 8.972, 12.927], [7.638, 0.006, 9.113], [7.84, 6.359, 12.005], [5.298, 8.859, 13.98], [3.407, 5.007, 6.805], [8.854, 4.558, 8.733], [1.121, 6.075, 12.167], [5.357, 8.448, 6.242], [8.094, 5.036, 12.953], [4.016, 9.436, 6.584], [3.489, 9.574, 11.718], [8.147, 7.855, 6.093], [7.968, 3.675, 6.474], [6.979, 1.038, 6.766], [7.304, 10.127, 7.587], [3.128, 0.657, 12.059], [5.274, 5.755, 10.248], [7.36, 10.29, 13.358], [4.506, 4.257, 7.72], [0.11, 7.644, 7.705], [5.345, 5.358, 8.634], [7.404, 7.61, 12.941], [3.329, 9.028, 8.033], [9.567, 7.525, 5.325], [6.842, 2.643, 7.102], [7.997, 3.419, 10.987], [9.944, 0.095, 13.762], [7.967, 8.98, 15.919], [8.633, 0.692, 12.97], [4.605, 4.42, 10.914], [9.277, 2.558, 18.38], [6.751, 6.025, 10.851], [1.281, 4.452, 12.262], [0.234, 8.663, 12.219], [1.486, 0.594, 12.131], [10.989, 4.197, 26.473], [0.953, 6.532, 18.216], [1.197, 0.415, 18.61], [10.987, 10.887, 24.948], [5.737, 9.769, 24.661], [10.98, 5.849, 22.758], [4.003, 10.214, 21.06], [5.737, 7.047, 24.461], [5.738, 4.517, 24.651], [7.485, 4.198, 26.471], [1.33, 6.472, 20.33], [9.237, 9.772, 24.655], [5.945, 2.086, 22.397], [7.487, 5.636, 24.942], [10.99, 7.003, 26.413], [10.985, 1.754, 26.425], [0.562, 0.628, 22.778], [2.236, 9.767, 24.656], [7.61, 3.058, 22.107], [10.783, 3.091, 22.032], [2.236, 8.295, 26.045], [3.946, 11.09, 22.839], [2.35, 2.079, 18.753], [9.238, 4.522, 24.659], [9.186, 11.077, 20.91], [7.186, 4.379, 19.173], [1.603, 8.386, 18.173], [5.93, 6.978, 22.264], [5.745, 1.796, 24.464], [9.237, 7.05, 24.459], [3.984, 9.443, 26.475], [10.902, 8.394, 22.609], [3.738, 5.866, 19.794], [4.107, 3.197, 19.661], [10.876, 4.692, 20.719], [2.237, 3.048, 26.05], [2.018, 7.137, 22.212], [5.736, 8.296, 26.048], [7.693, 6.698, 17.922], [5.86, 0.827, 20.86], [10.989, 5.634, 24.942], [3.988, 7.001, 26.417], [2.242, 7.044, 24.459], [10.985, 9.444, 26.472], [3.987, 10.881, 24.947], [2.245, 2.305, 22.429], [7.486, 7.004, 26.416], [7.488, 9.445, 26.474], [9.238, 1.802, 24.464], [10.907, 9.822, 21.201], [2.239, 4.515, 24.655], [6.329, 1.882, 18.096], [3.988, 4.195, 26.472], [3.988, 5.633, 24.942], [9.236, 8.3, 26.044], [5.739, 3.05, 26.046], [3.99, 1.753, 26.416], [9.174, 1.92, 22.376], [2.233, 1.795, 24.467], [3.922, 6.362, 22.613], [9.828, 5.411, 18.82], [7.487, 10.888, 24.949], [7.465, 9.773, 21.145], [9.898, 7.382, 17.132], [2.394, 8.954, 21.206], [9.238, 3.049, 26.05], [9.263, 8.615, 20.75], [7.506, 5.928, 22.939], [7.492, 1.755, 26.424], [1.261, 3.578, 19.297], [4.14, 10.779, 18.959], [9.144, 7.167, 22.342], [3.635, 9.732, 14.773], [2.83, 10.192, 16.597], [4.046, 4.524, 20.772], [8.433, 2.282, 13.285], [5.535, 10.278, 16.621], [4.079, 4.819, 15.574], [2.419, 1.232, 20.796], [2.861, 2.578, 16.966], [1.958, 4.087, 13.692], [2.146, 3.928, 15.68], [9.566, 8.531, 15.868], [8.121, 4.056, 16.374], [2.367, 4.347, 21.572], [9.091, 5.639, 21.007], [4.699, 6.344, 14.942], [6.932, 9.761, 18.998], [6.23, 6.561, 15.586], [1.707, 5.486, 16.824], [4.176, 3.097, 22.376], [5.779, 10.817, 18.195], [7.504, 8.405, 22.601], [7.991, 5.827, 19.313], [3.571, 7.585, 15.47], [6.988, 6.862, 20.412], [4.774, 6.171, 13.274], [10.741, 3.055, 15.975], [10.695, 9.831, 16.439], [5.354, 8.772, 21.346], [9.128, 2.745, 16.698], [5.633, 4.882, 21.354], [9.882, 7.706, 14.459], [7.47, 11.066, 22.848], [8.441, 1.329, 16.078]]}, "run_times": ["melt and quench of 2 cells with the learned potential PET-MAD, 64 runs (177 atoms): 2,389 to 5,946 s each on 4 vCPUs (AMD EPYC, Intel Xeon).", "r²SCAN relaxation, 128 runs (177 atoms): 175 to 1,146 s each on 16 vCPUs (AMD EPYC, Intel Xeon).", "HSE06 single point, 2 runs (177 atoms): 829 to 1,433 s each on 16 vCPUs (AMD EPYC, Intel Xeon)."]}